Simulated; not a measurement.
{"formula": "LaY3Au2", "space_group": "Pmc2_1", "property": "Bader charges", "method": {"name": "r²SCAN, with Bader's analysis of the density", "program": "our DFT code", "known_error": "In our tests on over 100 crystals, our DFT code's and VASP's mean charges of an element differed by 0.01 e in the median, and by about 0.3 e at most, in perchlorates, where our DFT code's match a calculation with all the electrons."}, "notes": ["Sites are numbered by element in the order of the structure's list, and are given only where an element's atoms differ by 0.05 e or more.", "A Bader charge is not an oxidation state: in a salt it's usually smaller, and in an alloy it also counts how the atoms share the space.", "Our own script averages the atoms' charges, and gives any maximum of the density on a bond between two like atoms of a non-metal or metalloid to those atoms.", "Electrons between the atoms, as in an electride, count as an atom's unless the density has a maximum there.", "The values leave out spin–orbit coupling."], "structure": {"cell": {"a": 5.022, "b": 9.059, "c": 7.233}, "sites": [["La", "2a", 0, 0.0787, 0], ["Y", "2a", 0, 0.3374, 0.3617], ["Y", "2b", 0.5, 0.1692, 0.656], ["Y", "2b", 0.5, 0.4288, 0.0196], ["Au", "2a", 0, 0.3523, 0.7583], ["Au", "2b", 0.5, 0.1623, 0.2565]], "relaxed_in": "r²SCAN", "starting_structure": "a calculated one from the Alexandria database"}, "values": {"mean_charges_e": {"La": 1.13, "Y": 1.47, "Au": -2.77}, "charges_of_unlike_sites_e": {"Au1": -2.8, "Au2": -2.73}, "mean_basin_volumes_Å3": {"La": 26.3, "Y": 18.7, "Au": 41.0}}, "ground_state": {"method": "r²SCAN", "program": "our DFT code", "energy_above_hull_meV_per_atom": 19, "magnetic_order": "none"}, "run_times": {"this_property": ["Our DFT code, r²SCAN single point with Bader charges (12 atoms, 280 k-points): 29 s on 16 vCPUs (AMD EPYC)."]}}